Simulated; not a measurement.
{"formula": "Sc12TiAl3", "space_group": "P4/mmm", "property": "relaxed structure and formation energy", "method": {"name": "r²SCAN", "program": "dft", "known_error": "On alloys and other crystals with few anions or none in our tests, it missed measured formation enthalpies by 0.05 eV per atom and volumes by 1.5% on average. Its competing phases and elements may have used any of our builds. Put on one zero, their energies agreed within 0.13 meV per atom in nine of ten, but about one magnetic run in fifty ended in another state."}, "notes": ["A learned potential took the relaxation's first steps, and DFT finished it. No distortion of lower symmetry was looked for, except any that an order of spins or orbitals brings, so the crystal may be unstable against one.", "The hull is built from a list of measured and predicted phases of these elements, in the same method. Most of those were relaxed by a learned potential and then loosely by DFT, which in a few left the potential's cell as it was.", "In our tests the cohesive energies of 22 transition metals missed by 0.4 eV per atom on average, and a compound carries its elements' errors in proportion.", "The states at the Fermi level are averaged over about 0.1 eV.", "A label such as Sc1 counts that element's sites, in the structure's order.", "The formation energy is relative to hcp Sc (ferromagnetic in r²SCAN, unlike the real metal; the moments lower that metal by about 40 meV per Sc atom), ω-Ti (lower in r²SCAN than its usual form) and fcc Al.", "Our list of phases has no other structure of this formula, so none was compared.", "r²SCAN can give a metal moments that are too large, or that the real one lacks, and can choose the wrong order."], "values": {"formation_energy_eV_per_atom": -0.16, "energy_above_hull_meV_per_atom": 62, "cohesive_energy_eV_per_atom": 4.15, "band_gap_eV": 0.0, "states_at_fermi_level_per_eV_per_atom": 0.87, "unenhanced_sommerfeld_coefficient_mJ_per_K2_per_mol_of_atoms": 2.06, "density_g_per_cm3": 3.13, "volume_Å3_per_atom": 22.16, "magnetic_order": "ferrimagnetic", "kind_of_order_is_decided_in_this_method": true, "net_moment_μB_per_formula_unit": 2.98, "dimensions_of_bonding": 3, "is_polar": false, "nearest_neighbours_Å": {"Sc–Sc": 3.12, "Sc–Al": 3.14, "Sc–Ti": 3.14}, "neighbours": {"Sc1": "4 Ti at 3.14 Å and 8 Sc at 3.21 Å [cuboctahedron]", "Sc2, Sc3 and Sc5": "4 Al at 3.14 Å and 8 Sc at 3.12 to 3.17 Å [cuboctahedron]", "Sc4": "8 Sc (4 at 3.14, 2 at 3.17 and 2 at 3.21 Å), 2 Al at 3.15 Å and 2 Ti at 3.21 Å [cuboctahedron]", "Ti": "12 Sc (4 at 3.14 and 8 at 3.21 Å) [cuboctahedron]", "Al1 and Al2": "12 Sc at 3.14 to 3.15 Å [cuboctahedron]"}, "lowest_mixture_of_other_formulas": [{"formula": "Sc3Al", "space_group": "P6_3/mmc", "share_of_atoms": 0.667, "formation_energy_eV_per_atom": -0.295, "structure_is_from": "the Materials Project"}, {"formula": "Sc", "share_of_atoms": 0.25}, {"formula": "Ti3Al", "space_group": "P6_3/mmc", "share_of_atoms": 0.083, "formation_energy_eV_per_atom": -0.296, "structure_is_from": "the Materials Project"}], "energy_above_that_mixture_meV_per_atom": 62}, "structure": {"cell": {"a": 4.437, "c": 18.009}, "sites": [["Sc", "1a", 0, 0, 0], ["Sc", "1b", 0, 0, 0.5], ["Sc", "2g", 0, 0, 0.2547], ["Sc", "4i", 0, 0.5, 0.1287], ["Sc", "4i", 0, 0.5, 0.3763], ["Ti", "1c", 0.5, 0.5, 0], ["Al", "1d", 0.5, 0.5, 0.5], ["Al", "2h", 0.5, 0.5, 0.253]], "relaxed_in": "r²SCAN", "before_relaxation": {"source": "a calculated one from the Alexandria database", "space_group": "P4/mmm", "cell": {"a": 4.419, "c": 17.853}, "sites": [["Sc", "1a", 0, 0, 0], ["Sc", "1b", 0, 0, 0.5], ["Sc", "2g", 0, 0, 0.253], ["Sc", "4i", 0, 0.5, 0.1255], ["Sc", "4i", 0, 0.5, 0.3762], ["Ti", "1c", 0.5, 0.5, 0], ["Al", "1d", 0.5, 0.5, 0.5], ["Al", "2h", 0.5, 0.5, 0.2526]]}}, "run_times": {"relaxation_and_ground_state": ["The learned potential PET-MAD, first guess at the structure, which DFT may not use (16 atoms): 9 s on 4 vCPUs (Intel Xeon).", "r²SCAN single point, 2 runs (16 atoms): 27 s (243 k-points, light settings) and 37 s (32 k-points, spin-polarised) on 4 vCPUs (Intel Xeon).", "r²SCAN single point, 33 runs (spin-polarised): from 11 s (16 atoms, 196 k-points, light settings) to 77 s (16 atoms, 243 k-points, light settings) on 16 vCPUs, summing to 18 min.", "r²SCAN relaxation, 2 runs (16 atoms, spin-polarised, 5 steps): 28 s (100 k-points) and 1.8 min (676 k-points) on 16 vCPUs (AMD EPYC).", "r²SCAN single point (32 atoms, 100 k-points, spin-polarised, light settings): 7.3 min on 32 vCPUs (Intel Xeon).", "r²SCAN single point, 2 runs (32 atoms, spin-polarised, light settings): 47 s (98 k-points) and 15 min (100 k-points) on 16 vCPUs (AMD EPYC).", "r²SCAN single point with band energies (16 atoms, 676 k-points, bands at 77 k-points, spin-polarised): 50 s on 16 vCPUs (AMD EPYC).", "Together these used 14 vCPU-hours."]}}